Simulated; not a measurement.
{"formula": "NH4SCN", "space_group": "P2_1/c", "property": "refractive index and optical absorption", "method": {"name": "r²SCAN+rVV10 by independent particles, moved to HSE06's gap, without excitons, local fields, phonons or spin–orbit coupling", "program": "dft", "known_error": "In our tests on three crystals of molecules or rare-gas atoms the refractive index was 6 to 9% too high, partly because their relaxed cells are denser than the measured ones."}, "notes": ["Local fields, which are strong in a molecule or a molecular ion, would lower the index most along its bonds, and can halve the birefringence.", "The onsets rest on HSE06's gap, which is too narrow in such crystals, and leave out excitons, which lower a real edge and so take back much of that error, or reverse it. In our two tests, that gap lay 0.3 and 0.4 eV above the measured edge of absorption.", "Coordinates of k are in the reciprocal axes of the conventional cell.", "The remaining notes are on the crystal's structure and ground state.", "A real form can lie above another if it is made at high pressure or temperature. DFT can also misrank two forms, as r²SCAN puts rutile above anatase, and hcp Co above bcc.", "In a crystal of molecules, the gap in r²SCAN+rVV10 was typically 35 to 45% narrower than by G₀W₀ in our tests."], "structure": {"cell": {"a": 4.028, "b": 6.985, "c": 13.074, "beta": 96.66}, "sites": [["C", "4e", 0.069, 0.1694, 0.1136], ["H", "4e", 0.3094, 0.5344, 0.0877], ["H", "4e", 0.3147, 0.736, 0.6292], ["H", "4e", 0.3795, 0.1125, 0.326], ["H", "4e", 0.4027, 0.1896, 0.4487], ["N", "4e", 0.1337, 0.2106, 0.5558], ["N", "4e", 0.4594, 0.6508, 0.1102], ["S", "4e", 0.0214, 0.505, 0.3056]], "relaxed_in": "r²SCAN+rVV10", "starting_structure": "a measured one from the Crystallography Open Database"}, "values": {"refractive_index_at_long_wavelengths": 1.76, "electronic_permittivity": 3.1, "refractive_index_at_589_nm": 1.8, "refractive_index_at_589_nm_by_polarisation": {"at 24° from a": 1.59, "at 17° from c": 1.89, "along b": 1.9}, "birefringence_at_long_wavelengths": 0.285, "birefringence_at_589_nm": 0.315, "abbe_number": 28, "onset_of_direct_absorption_at_1_per_μm_eV": 5.68, "onset_above_band_gap_eV": 0.22, "onset_of_direct_absorption_at_10_per_μm_eV": 5.92, "direct_absorption_at_589_nm_per_μm": 0, "efficiency_of_an_ideal_solar_cell_0.5_μm_thick_by_direct_absorption_percent": 0.0}, "measured": ["Measured: refractive index 1.684 (at 589 nm, middle principal value).", "Measured: refractive index 1.692 (at 589 nm, greatest principal value, 298 K).", "Measured: refractive index 1.696 (at 589 nm, greatest principal value).", "Measured: refractive index 1.546 (at 589 nm, least principal value, 298 K)."], "ground_state": {"method": "r²SCAN+rVV10", "program": "dft", "energy_above_hull_meV_per_atom": 55, "magnetic_order": "none"}, "notes_on_the_results": {"notes": ["Every transition is moved up by 0.83 eV, which makes the least direct gap 5.54 eV, as in HSE06. The band gap in HSE06 is 5.47 eV, and without phonons nothing is absorbed between the two.", "The transition across r²SCAN+rVV10's least direct gap, at a point near k = (0, 0.43, 0), is weak: its Kane energy 2|p|²/m is 0.07 eV, as a mean over polarisations. That is summed over the 2 transitions within about 0.03 eV of the lowest. The first transition at that point whose mean Kane energy is 1 eV or more lies 0.33 eV higher.", "Some polarisation reaches 1 per μm at 5.65 eV, and at 5.74 eV all of them do, a spread of 0.10 eV. The first polarisation lies along b and the last perpendicular to the bc plane, 90° apart.", "Up to 13 eV, the mean ε₂, smoothed by 0.1 eV, has peaks of 11 at 6.6 eV, 3.0 at 10.8 eV and 3.8 at 12.0 eV.", "The remaining notes are on the crystal's structure and ground state.", "Another structure of this formula, a measured one (COD 8103728) in space group Pnma, made of separate CH₄N₂S molecules, lies 35 meV per atom below the crystal."]}, "run_times": {"this_property": ["HSE06 single point with band energies (32 atoms, 20 k-points, bands at 11 k-points): 35 s on 16 vCPUs (Intel Xeon).", "r²SCAN+rVV10 single point with independent-particle optics (32 atoms, 56 k-points, 28-point k-mesh for the optics, 133 bands, k·p interpolation between the k-points): 23 s on 16 vCPUs (Intel Xeon).", "r²SCAN+rVV10 single point with independent-particle optics (32 atoms, 56 k-points, 1 k-point for the optics, 56 empty bands): 13 s on 16 vCPUs (Intel Xeon).", "Together these used 19 vCPU-minutes."]}}